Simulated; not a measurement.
{"formula": "Ba4NiTa10O30", "space_group": "C2", "property": "effective masses", "method": {"name": "r²SCAN+U without spin–orbit coupling or phonons, as the bare bands' conductivity masses, averaged over each edge's carriers at 300 K", "program": "The DFT code and BoltzTraP2 26.3.1", "known_error": "We have no test on magnets, whose masses depend strongly on the functional and the U."}, "notes": ["A carrier's mass is the harmonic mean over directions.", "The distance to the next band is the least at one k-point, among the states within 0.1 eV of the edge.", "A density-of-states mass is that of one band with both spins which would hold as many carriers.", "Spin–orbit coupling on its heavy atoms can change the masses markedly.", "The moments are held in their order, which a real crystal may have lost at 300 K. Another order, even of nearly the same energy, can halve or double a heavy mass.", "Values are capped at 50 mₑ. A heavier mass is only rough, and the interpolation's noise can make it far too light.", "The calculated cell is nearly 2 copies of a smaller one. That folds the bands, so the next band can be the same one, brought from another wavevector.", "These masses can depend strongly on the U, and with the same U two codes differed by a quarter in one of our tests. Real carriers in such a crystal may hop as small polarons, which are left out.", "The remaining notes are on the crystal's structure and ground state.", "In our tests on oxides of divalent Mn or Ni, the gap in r²SCAN with a U was mostly too narrow, by up to 1.8 eV.", "r²SCAN+U can choose the wrong magnetic order, or give one to a crystal that really has none.", "With a U, an order of the d orbitals can distort a crystal far more than it really does."], "caution": "The crystal's structure or ground state is in some doubt; see the notes after the results.", "values": {"electron_mass_mₑ": 0.75, "electron_masses_by_direction_mₑ": {"along c": 0.46, "normal to the bc plane": 0.55, "along b": "over 50"}, "electron_density_of_states_mass_mₑ": 1.7, "effective_density_of_conduction_states_at_300_K_per_cm3": 5.6e+19, "distance_to_the_next_conduction_band_of_its_spin_eV": 0.07, "distance_to_the_conduction_bottom_of_the_other_spin_eV": 0.01, "hole_mass_mₑ": 2.2, "hole_masses_by_direction_mₑ": {"along b": 1.6, "along c": 1.8, "normal to the bc plane": 6.2}, "hole_density_of_states_mass_mₑ": 1.6, "effective_density_of_valence_states_at_300_K_per_cm3": 5e+19, "distance_to_the_next_valence_band_of_its_spin_eV": 0.09, "distance_to_the_valence_top_of_the_other_spin_eV": 0.14}, "structure": {"cell": {"a": 12.816, "b": 15.197, "c": 7.797, "beta": 127.18}, "sites": [["Ba", "2a", 0, 0, 0], ["Ba", "2a", 0, 0.4093, 0], ["Ba", "2b", 0, 0.0133, 0.5], ["Ba", "2b", 0, 0.4195, 0.5], ["Ni", "2a", 0, 0.7372, 0], ["Ta", "4c", 0.0001, 0.2085, 0.7493], ["Ta", "4c", 0.1821, 0.5868, 0.9352], ["Ta", "4c", 0.1846, 0.5848, 0.4365], ["Ta", "4c", 0.1865, 0.8383, 0.9361], ["Ta", "4c", 0.1868, 0.8367, 0.4401], ["O", "2a", 0, 0.2267, 0], ["O", "2b", 0, 0.1895, 0.5], ["O", "4c", 0.0002, 0.8742, 0.2852], ["O", "4c", 0.0006, 0.537, 0.2355], ["O", "4c", 0.1279, 0.1114, 0.3583], ["O", "4c", 0.1293, 0.3022, 0.4068], ["O", "4c", 0.1296, 0.7067, 0.9201], ["O", "4c", 0.1324, 0.1141, 0.9029], ["O", "4c", 0.1321, 0.301, 0.8519], ["O", "4c", 0.1388, 0.8377, 0.142], ["O", "4c", 0.1406, 0.7051, 0.3596], ["O", "4c", 0.1648, 0.5797, 0.666], ["O", "4c", 0.1991, 0.5616, 0.1987], ["O", "4c", 0.2053, 0.8311, 0.707], ["O", "4c", 0.2462, 0.9555, 0.0164], ["O", "4c", 0.2469, 0.9547, 0.4784]], "relaxed_in": "r²SCAN+U (U = 2.4 eV on Ni)", "starting_structure": "a calculated one from the Materials Project"}, "ground_state": {"method": "r²SCAN+U", "program": "dft", "energy_above_hull_meV_per_atom": 25, "magnetic_order": "ferromagnetic", "kind_of_order_is_decided_in_this_method": false}, "notes_on_the_results": {"notes": ["Electrons: 0.46 mₑ along c, 0.55 normal to the bc plane and over 360 along b, with a harmonic mean of 0.75. Their density-of-states mass, that of one band with both spins which would hold as many carriers as all their valleys do, is 1.70 mₑ. At the edge's own wavevector, the next band of its spin lies 0.17 eV higher. Among the states within 0.1 eV of the edge, that vertical distance falls to about 0.07 eV. The other spin's edge lies about 0.01 eV higher.", "The remaining notes are on the crystal's structure and ground state.", "The crystal's relaxation began in space group Imm2 with 45 atoms in the primitive cell, and didn't keep that symmetry.", "The magnetic order is undecided, since the lowest states are too close to rank with confidence. The spins lie 7.8 Å or more apart and hardly couple, so they would be paramagnetic at all but the lowest temperatures.", "The gap depends on the order: in r²SCAN+U and on the same k-points, another state, with opposed spins and no net moment, has a gap that is 0.08 eV wider."]}, "run_times": {"this_property": ["r²SCAN+U single point with band energies, 8 runs (45 atoms, 72 k-points, spin-polarised): from 1.8 min (bands at 33 k-points) to 4.5 min (bands at 160 k-points) on 16 vCPUs (AMD EPYC), summing to 28 min.", "BoltzTraP2, band interpolation and Boltzmann transport (45 atoms, 16 bands, 480 irreducible k-points): 6 s on 4 vCPUs (AMD EPYC).", "Together these used 7.4 vCPU-hours."]}}